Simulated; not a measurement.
{"formula": "Tl2MoI4Cl2", "space_group": "P-1", "property": "magnetic ground state among collinear orders", "method": {"name": "r²SCAN+U+rVV10 (U = 2.7 eV on Mo)", "program": "dft", "known_error": "On oxides and halides with a U in our tests, it told rightly whether a magnet has a net moment or is an antiferromagnet in 158 of 184, missed measured ordered moments by 0.3 μB on average, and gave an order to 10 of 11 that really have none. Its competing phases and elements may have used any of our builds. Put on one zero, their energies agreed within 0.13 meV per atom in nine of ten, but about one magnetic run in fifty ended in another state."}, "notes": ["The moments are spins alone, and a site's is that within a sphere whose radius is about 0.4 of its atom's shortest bond. That holds only a third to three quarters of a 4d or 5d ion's spin.", "A label such as I1 counts that element's sites, in the structure's order.", "The values with spin–orbit coupling rest on a further run, with no atom moved and the spins started along c. All the others leave it out."], "caution": "Some of these results are doubtful; see the notes after them.", "structure": {"cell": {"a": 6.224, "b": 6.914, "c": 7.438, "alpha": 105.81, "beta": 93.45, "gamma": 98.63}, "sites": [["Tl", "2i", 0.1663, 0.7501, 0.4338], ["Mo", "1a", 0, 0, 0], ["I", "2i", 0.2057, 0.6554, 0.9436], ["I", "2i", 0.3057, 0.2229, 0.3141], ["Cl", "2i", 0.229, 0.1237, 0.7843]], "relaxed_in": "r²SCAN+U+rVV10 (U = 2.7 eV on Mo)", "starting_structure": "a calculated one from the Alexandria database"}, "values": {"magnetic_order": "antiferromagnetic", "kind_of_order_is_decided_in_this_method": false, "net_moment_μB_per_formula_unit": 0.0, "site_moments_μB": {"Mo": [2.1, -2.1], "I1": [0.27, -0.27], "I2": [0.06, -0.06]}, "with_spin_orbit": {"sizes_of_spin_moments_μB": {"Mo": 2.1, "I": {"from": 0.06, "to": 0.26}}}, "without_it_on_the_same_k_points": {"sizes_of_spin_moments_μB": {"Mo": 2.1, "I": {"from": 0.06, "to": 0.27}}}, "list_of_orders": [{"order": "the ground state's order (spins opposed in none of the Mo–Mo pairs at 6.22 Å, none at 6.91 Å and all at 7.44 Å)", "energy_meV_per_magnetic_atom": -0.4}, {"order": "parallel spins (a net 2.0 μB per formula unit)", "energy_meV_per_magnetic_atom": 0}, {"order": "spins opposed in all of the Mo–Mo pairs at 6.22 Å, none at 6.91 Å and none at 7.44 Å", "energy_meV_per_magnetic_atom": 43}, {"order": "spins opposed in none of the Mo–Mo pairs at 6.22 Å, all at 6.91 Å and none at 7.44 Å", "energy_meV_per_magnetic_atom": 107}]}, "ground_state": {"method": "r²SCAN+U+rVV10", "program": "dft", "energy_above_hull_meV_per_atom": 67}, "notes_on_the_results": {"notes": ["By their coarse meshes of k-points, the list's energies can be several meV off.", "The crystal's relaxation began in space group C2/m with 9 atoms in the primitive cell, and didn't keep that symmetry.", "The magnetic order is undecided, since the lowest states are too close to rank with confidence. One of them has a net moment of 2.0 μB per formula unit, and the values are for another. Spins are parallel out to 6.91 Å, and opposed in all of the Mo–Mo pairs at 7.44 Å and in none at 8.58 Å. The spins form alternating (001) layers, 7.1 Å apart.", "This is the lowest state found from 23 collinear starts. The list's distances and energies, per Mo, are from rougher runs with fewer k-points, on one structure close to the final one. With the two compared states relaxed and with the full k-points, this state lies 0.4 meV per Mo below parallel spins. The gap depends on the order: in r²SCAN+U+rVV10 and on the same k-points, another state, with a net moment of 2.0 μB per formula unit, has a gap that is 0.07 eV narrower. The list leaves out further states, from +108 up.", "Parallel spins gain 234 meV per Mo by a distortion that changes the crystal's symmetry, to which an opposed order led, and the comparison allows for that.", "The gap in r²SCAN+U+rVV10 may be too narrow, but a U on Mo or W can also open a gap in a crystal that is really a metal."]}}